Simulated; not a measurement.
{"formula": "Mn2PaSe6", "space_group": "C2/m", "property": "Bader charges", "method": {"name": "r²SCAN+rVV10, with Bader's analysis of the density", "program": "our DFT code", "known_error": "In our tests on over 100 crystals, our DFT code's and VASP's mean charges of an element differed by 0.01 e in the median, and by about 0.3 e at most, in perchlorates, where our DFT code's match a calculation with all the electrons."}, "notes": ["Sites are numbered by element in the order of the structure's list, and are given only where an element's atoms differ by 0.05 e or more.", "A Bader charge is not an oxidation state: in a salt it's usually smaller, and in an alloy it also counts how the atoms share the space.", "Our own script averages the atoms' charges, and gives any maximum of the density on a bond between two like atoms of a non-metal or metalloid to those atoms.", "Electrons between the atoms, as in an electride, count as an atom's unless the density has a maximum there.", "The values leave out spin–orbit coupling.", "The remaining notes are on the crystal's structure and ground state.", "Few compounds of Pa have been made, so a missing competing phase is likelier than usual.", "Without a U, r²SCAN+rVV10 can turn an insulating sulfide or selenide with moments into a metal, as r²SCAN did GaV₄S₈ in our tests, though most such metals had no gap in HSE06 either.", "r²SCAN+rVV10 can give a metal moments that are too large, or that the real one lacks, and can choose the wrong order."], "structure": {"cell": {"a": 13.682, "b": 3.828, "c": 8.718, "beta": 105.88}, "sites": [["Mn", "4i", 0.3297, 0, 0.6619], ["Pa", "2a", 0, 0, 0], ["Se", "4i", 0.147, 0, 0.519], ["Se", "4i", 0.2031, 0, 0.1545], ["Se", "4i", 0.476, 0, 0.2184]], "relaxed_in": "r²SCAN+rVV10", "starting_structure": "a calculated one from the Alexandria database"}, "values": {"mean_charges_e": {"Mn": 1.15, "Pa": 2.1, "Se": -0.74}, "charges_of_unlike_sites_e": {"Se1": -0.59, "Se2": -0.77, "Se3": -0.85}, "mean_basin_volumes_Å3": {"Mn": 11.0, "Pa": 19.5, "Se": 29.7}}, "ground_state": {"method": "r²SCAN+rVV10", "program": "our DFT code", "energy_above_hull_meV_per_atom": 85, "magnetic_order": "ferromagnetic"}, "run_times": {"this_property": ["Our DFT code, r²SCAN+rVV10 single point with Bader charges (9 atoms, 640 k-points, spin-polarised): 2.0 min on 16 vCPUs (Intel Xeon)."]}}